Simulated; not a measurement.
{"formula": "AuGaSe2", "space_group": "Cc", "property": "band gap under pressure", "method": {"name": "r²SCAN+rVV10, from cells of slightly less and more volume with the shape and atoms relaxed, at 0 K", "program": "dft", "known_error": "In our tests of r²SCAN on nine mostly stiff crystals without moments, the gap's dE/d ln V was on average 1.0 eV from the measured one and its dE/dP 7 meV per GPa, though a soft crystal's error per GPa can be many times that."}, "notes": ["The slopes leave out spin–orbit coupling, which can change them.", "The remaining notes are on the crystal's structure and ground state.", "The gap in r²SCAN+rVV10 is typically 20 to 30% too narrow, by our tests."], "structure": {"cell": {"a": 9.032, "b": 8.814, "c": 6.415, "beta": 131.82}, "sites": [["Au", "4a", 0, 0.0166, 0], ["Ga", "4a", 0.0891, 0.3811, 0.4598], ["Se", "4a", 0.1682, 0.3662, 0.1684], ["Se", "4a", 0.2617, 0.1699, 0.794]], "relaxed_in": "r²SCAN+rVV10", "starting_structure": "a calculated one, made by putting other elements into a structure from the Materials Project or the Crystallography Open Database and relaxing it with the learned potential PET-OMat"}, "values": {"gap_slope_with_pressure_meV_per_GPa": -92.8, "gap_slope_with_log_volume_eV": 3.0, "least_direct_gap_slope_with_log_volume_eV": 2.87, "hydrostatic_bulk_modulus_GPa": 32.3}, "ground_state": {"method": "r²SCAN+rVV10", "program": "dft", "energy_above_hull_meV_per_atom": 43, "band_gap_eV": 1.36, "band_gap_with_spin_orbit_eV": 1.28, "magnetic_order": "none"}, "notes_on_the_results": {"notes": ["With 2% less and more volume (steps of 0.02 in ln V), and the shape and atoms relaxed, the pressure changes by +0.68 and −0.61 GPa, which is a bulk modulus of 32.3 GPa. Each 1% of volume changes a by −0.03%, b by 0.40% and c by 0.41%, and the angles too.", "The r²SCAN+rVV10 gap changes by −63 meV when squeezed and by +57 meV when stretched, so dE/d ln V is 3.00 eV and dE/dP is −92.8 meV per GPa.", "The least direct gap changes by −58 meV when squeezed and by +57 meV when stretched, so its dE/d ln V is 2.87 eV and its dE/dP is −88.8 meV per GPa."]}, "run_times": {"this_property": ["r²SCAN+rVV10 relaxation in a fixed cell, 9 runs (8 atoms, 192 k-points): from 11 s (1 step) to 34 s (6 steps) on 16 vCPUs (AMD EPYC), summing to 3.1 min.", "r²SCAN+rVV10 single point with band energies, 3 runs (8 atoms, 48 k-points, bands at 74 k-points): 17 to 18 s each on 4 vCPUs (AMD EPYC), summing to 53 s.", "Together these used 53 vCPU-minutes."]}}